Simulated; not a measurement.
{"formula": "KLiNp2Br8", "space_group": "P-1", "property": "relaxed structure and formation energy", "method": {"name": "r²SCAN+U (U = 1 eV on Np)", "program": "dft", "known_error": "On 18 oxides and halides of Np and Pu in our tests, each left out of the fit of its elements' energies, it missed measured formation enthalpies by 0.04 eV per atom on average, but, partly against estimated enthalpies, it put some halides 0.05 to 0.27 too low."}, "notes": ["The values with spin–orbit coupling rest on a further run, with no atom moved and the spins started along c. All the others leave it out.", "The hull is built from a list of measured and predicted phases of these elements, in the same method. Most of those were relaxed by a learned potential and then loosely by DFT, which in a few left the potential's cell as it was.", "The energies of the metals with a U, and of O₂, F₂ and Cl₂, each have a shift that is fitted to measured formation enthalpies.", "In our tests on halides, partly against estimated enthalpies, the method favoured trivalent Np too much, by up to 0.25 eV per atom, which bears on the energy above the hull.", "A label such as Br1 counts that element's sites, in the structure's order.", "The formation energy is relative to bcc K, bcc Li, Np's fitted energy and solid Br₂.", "Our list of phases has no other structure of this formula, so none was compared.", "The moments on neptunium are the spins alone, without the orbital moment, which opposes the spin and is usually as large or larger. The real moments on neptunium, and their order, may be quite different, or they may vanish.", "Neptunium has no stable isotope, so this crystal is radioactive.", "The formation energy isn't corrected for spin–orbit coupling.", "In our tests on NpO₂ and PuO₂, the gap in r²SCAN+U was 0.9 to 1.4 eV too narrow (against the measured gaps in McCleskey et al., J. Appl. Phys. 113, 013515, 2013).", "With spin–orbit coupling a gap in r²SCAN+U is usually too narrow, so it needn't be nearer the real one than the gap without.", "r²SCAN+U can choose the wrong magnetic order, or give one to a crystal that really has none."], "caution": "Some of these results are doubtful; see the notes after them.", "structure": {"cell": {"a": 6.775, "b": 7.088, "c": 8.939, "alpha": 90.49, "beta": 90.76, "gamma": 94.46}, "sites": [["K", "1a", 0, 0, 0], ["Li", "1b", 0, 0, 0.5], ["Np", "2i", 0.4994, 0.4992, 0.2583], ["Br", "2i", 0.2358, 0.1659, 0.287], ["Br", "2i", 0.2394, 0.1639, 0.721], ["Br", "2i", 0.2682, 0.6562, 0.4989], ["Br", "2i", 0.2789, 0.6401, 0.9987]], "relaxed_in": "r²SCAN+U (U = 1 eV on Np)", "before_relaxation": {"source": "a calculated one from the Alexandria database", "space_group": "P-1", "cell": {"a": 6.933, "b": 7.207, "c": 8.895, "alpha": 90.54, "beta": 90.77, "gamma": 96.21}, "sites": [["K", "1a", 0, 0, 0], ["Li", "1b", 0, 0, 0.5], ["Np", "2i", 0.4993, 0.4993, 0.2579], ["Br", "2i", 0.2336, 0.1706, 0.2879], ["Br", "2i", 0.2376, 0.1684, 0.7208], ["Br", "2i", 0.2802, 0.6514, 0.4993], ["Br", "2i", 0.2901, 0.6405, 0.9988]]}}, "values": {"formation_energy_eV_per_atom": -1.885, "energy_above_hull_meV_per_atom": 68, "band_gap_eV": 2.58, "gap_is_direct": true, "least_direct_gap_eV": 2.58, "density_g_per_cm3": 4.5, "volume_Å3_per_atom": 35.66, "magnetic_order": "ferromagnetic", "kind_of_order_is_decided_in_this_method": false, "net_moment_μB_per_formula_unit": 8.0, "band_gap_with_spin_orbit_eV": 2.37, "dimensions_of_bonding": 3, "is_polar": false, "nearest_neighbours_Å": {"Li–Br": 2.72, "Np–Br": 2.86, "K–Br": 3.17}, "neighbours": {"K": "6 Br (4 at 3.17 and 2 at 3.29 Å) [KBr₆ octahedron, angles 74 to 106°]", "Li": "6 Br (2 at 2.72, 2 at 2.73 and 2 at 3.15 Å) [LiBr₆ octahedron, uneven bonds]", "Np": "6 Br at 2.86 to 2.97 Å [NpBr₆ octahedron, angles 78 to 99°]", "Br1 and Br2": "1 Li at 2.72 to 2.73 Å, 1 Np at 2.86 Å and 1 K at 3.17 Å", "Br3": "2 Np at 2.94 Å and 1 Li at 3.15 Å", "Br4": "2 Np at 2.96 and 2.97 Å (102° apart) and 1 K at 3.29 Å"}, "lowest_mixture_of_other_formulas": [{"formula": "NpBr3", "space_group": "P6_3/m", "share_of_atoms": 0.5, "formation_energy_eV_per_atom": -1.975, "structure_is_from": "the Materials Project"}, {"formula": "K2NpBr5", "space_group": "Pnma", "share_of_atoms": 0.333, "formation_energy_eV_per_atom": -2.023, "structure_is_by_analogy": true}, {"formula": "LiBr", "space_group": "P6_3mc", "share_of_atoms": 0.167, "formation_energy_eV_per_atom": -1.743, "structure_is_from": "the Materials Project"}], "energy_above_that_mixture_meV_per_atom": 68}, "notes_on_the_results": {"notes": ["DFT reaches this structure both by itself and after a learned potential has taken the relaxation's first steps. No distortion of lower symmetry was looked for, except any that an order of spins or orbitals brings, so the crystal may be unstable against one.", "Through its 6 Br, Li shares corners with 8 Np. Through its 6 Br, Np shares edges with 2 Np, and corners with 4 Li. That count leaves out K.", "The LiBr in the mixture lies 7 meV per atom below its usual form, which is in space group Fm-3m (COD 9008664).", "The magnetic order is undecided, since the lowest states are too close to rank with confidence.", "Occupations of the f shells' natural orbitals, out of 1 for each spin, with U = 1 eV on Np: Np, majority 1.00 × 3, 0.99, 0.04 × 2, 0.01 and minority 0.04 × 2, 0.03, 0.01 × 3, 0.00. These 5f orbitals are found without spin–orbit coupling, which would mix them, so the real states are combinations of them.", "The electrons with a U may settle in several states, and this is the lowest that a search found in this cell. An order of f orbitals can distort a crystal far more here than it really does.", "The band gap is direct, at Γ. Both edges of the gap belong to the majority spin."]}, "run_times": {"relaxation_and_ground_state": ["The learned potential PET-OMat, first guess at the structure, which DFT may not use (12 atoms): 13 s on 4 vCPUs (AMD EPYC).", "r²SCAN+U single point, 14 runs (12 atoms, spin-polarised): from 44 s (18 k-points, light settings) to 10 min (24 k-points) on 4 vCPUs (Intel Xeon), summing to 32 min.", "r²SCAN+U single point, 15 runs (spin-polarised, light settings): from 10 s (24 atoms, 9 k-points) to 85 s (48 atoms, 6 k-points) on 16 vCPUs (Intel Xeon), summing to 5.3 min.", "r²SCAN+U search for the lowest filling of the orbitals, 3 runs (12 atoms, 8 k-points, spin-polarised, light settings): 62 s to 3.8 min each on 4 vCPUs (Intel Xeon), summing to 8.5 min.", "r²SCAN+U relaxation, 7 runs (spin-polarised): from 70 s (12 atoms, 18 k-points, 5 steps) to 46 min (48 atoms, 32 k-points, 2 steps) on 16 vCPUs (Intel Xeon), summing to 82 min.", "r²SCAN+U single point with band energies, 3 runs (12 atoms, spin-polarised): from 26 s (18 k-points, bands at 16 k-points) to 1.8 min (128 k-points, bands at 113 k-points) on 16 vCPUs (Intel Xeon), summing to 3.5 min.", "r²SCAN+U+SOC single point with band energies, 2 runs (12 atoms, 18 k-points): 3.3 min (bands at 16 k-points) and 8.7 min (with a search for the band edges over many further k-points) on 16 vCPUs (Intel Xeon).", "Together these used 30 vCPU-hours."]}}